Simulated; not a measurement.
{"formula": "Rb2MgTlSb2", "space_group": "Ibam", "property": "plasma frequency and Fermi velocity", "method": {"name": "r²SCAN+rVV10", "program": "The DFT code and BoltzTraP2 26.3.1", "known_error": "In our tests on 28 metals, its plasma frequencies missed the measured ones by 13% in the median and were mostly too high, most of all in the magnets Fe and FeSn, at 1.7 and 2.6 times the measured."}, "notes": ["BoltzTraP2 interpolated the bands from 11796 irreducible k-points. The sums over the Fermi surface are at 300 K, without spin–orbit coupling. The plasma frequency is Drude's, unscreened. All electrons are taken to have one mean free path λ, which isn't calculated. Correlations that make electrons heavier are left out."], "caution": "Some of these results are doubtful; see the notes after them.", "structure": {"cell": {"a": 7.196, "b": 16.639, "c": 7.157}, "sites": [["Rb", "8j", 0.2298, 0.3286, 0], ["Mg", "4a", 0, 0, 0.25], ["Tl", "4b", 0.5, 0, 0.25], ["Sb", "8j", 0.2251, 0.1002, 0]], "relaxed_in": "r²SCAN+rVV10", "starting_structure": "a calculated one from the Alexandria database"}, "values": {"plasma_frequency_eV": 2.16, "rms_fermi_velocity_1e5_m_per_s": 6.84, "resistivity_times_mean_free_path_1e-16_ohm_m2": 73.6, "lowest_plasma_frequency_eV": 0.07, "highest_plasma_frequency_eV": 3.03, "resistivity_times_mean_free_path_along_best_axis_1e-16_ohm_m2": 38.1, "resistivity_times_mean_free_path_along_worst_axis_1e-16_ohm_m2": null}, "ground_state": {"method": "r²SCAN+rVV10", "program": "dft", "energy_above_hull_meV_per_atom": 30, "magnetic_order": "none"}, "notes_on_the_results": {"notes": ["The plasma frequency is 3.03 eV along c, 2.17 along a and 0.07 along b, with a root mean square of 2.16. On their own k-mesh, these sums have 0.14 states per eV and atom at the Fermi level.", "The resistivity times λ is 38.1 × 10⁻¹⁶ Ω m² along c, 68.9 along a and 37000 along b, with a harmonic mean of 73.6. A product of over 999 isn't given as a value, since it is only rough, and the k-mesh's noise can make it far too low.", "A plasma frequency under 0.2 eV may be mostly the k-mesh's noise."]}, "run_times": {"this_property": ["r²SCAN+rVV10 single point with band energies, 18 runs (12 atoms, 120 k-points): from 10 s (bands at 258 k-points) to 3.1 min (bands at 2,146 k-points) on 16 vCPUs, summing to 21 min.", "BoltzTraP2, band interpolation and Boltzmann transport, 5 runs (12 atoms, 2 bands): from 2 s (93 irreducible k-points) to 12 s (1,510 irreducible k-points) on 4 vCPUs (AMD EPYC), summing to 23 s.", "BoltzTraP2, band interpolation and Boltzmann transport, 2 runs (12 atoms, 2 bands): 52 s (4,291 irreducible k-points) and 8.3 min (11,796 irreducible k-points) on 32 vCPUs (Intel Xeon).", "Together these used 11 vCPU-hours."]}}